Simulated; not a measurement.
{"formula": "C22H16Cd2N6O8", "space_group": "P-1", "property": "band gap under pressure", "method": {"name": "r²SCAN+rVV10, from cells of slightly less and more volume with the shape and atoms relaxed, at 0 K", "program": "dft", "known_error": "In our tests of r²SCAN on nine mostly stiff crystals without moments, the gap's dE/d ln V was on average 1.0 eV from the measured one and its dE/dP 7 meV per GPa, though a soft crystal's error per GPa can be many times that."}, "notes": ["The remaining notes are on the crystal's structure and ground state.", "The gap in r²SCAN+rVV10 is typically 20 to 30% too narrow, by our tests."], "caution": "Some of these results are doubtful; see the notes after them.", "values": {"gap_slope_with_pressure_meV_per_GPa": -107, "gap_slope_with_log_volume_eV": 1.78, "least_direct_gap_slope_with_log_volume_eV": null, "hydrostatic_bulk_modulus_GPa": 16.6}, "structure": {"cell": {"a": 7.32, "b": 8.474, "c": 9.728, "alpha": 83.35, "beta": 68.65, "gamma": 84.14}, "sites": [["Cd", "2i", 0.2365, 0.0896, 0.0299], ["C", "2i", -0.0212, 0.6548, 0.5485], ["C", "2i", 0.1149, 0.6178, 0.3922], ["C", "2i", 0.0698, 0.3511, 0.8343], ["C", "2i", 0.0804, 0.4875, 0.7328], ["C", "2i", 0.1609, 0.9595, 0.7683], ["C", "2i", 0.3134, 0.0067, 0.495], ["C", "2i", 0.3277, 0.4319, 0.8856], ["C", "2i", 0.3282, 0.5693, 0.7938], ["C", "2i", 0.3379, 0.981, 0.6314], ["C", "2i", 0.4268, 0.0507, 0.2246], ["C", "2i", 0.4729, 0.026, 0.3637], ["O", "2i", -0.0048, 0.9869, 0.7552], ["O", "2i", 0.183, 0.9148, 0.8906], ["O", "2i", 0.3588, 0.1854, 0.1916], ["O", "2i", 0.4418, 0.93, 0.1536], ["N", "2i", -0.04, 0.5135, 0.6524], ["N", "2i", 0.1939, 0.3254, 0.9062], ["N", "2i", 0.2079, 0.5975, 0.7177], ["H", "2i", -0.0396, 0.2649, 0.8587], ["H", "2i", 0.1683, 0.3083, 0.4525], ["H", "2i", 0.1243, 0.724, 0.316], ["H", "2i", 0.0316, 0.7495, 0.5877], ["H", "2i", 0.1665, 0.0108, 0.4923], ["H", "2i", 0.2633, 0.5816, 0.3911], ["H", "2i", 0.4299, 0.405, 0.9435], ["H", "2i", 0.4301, 0.6591, 0.781]], "relaxed_in": "r²SCAN+rVV10", "starting_structure": "a measured one from the Crystallography Open Database"}, "ground_state": {"method": "r²SCAN+rVV10", "program": "dft", "energy_above_hull_meV_per_atom": 211, "band_gap_eV": 2.08, "magnetic_order": "none"}, "notes_on_the_results": {"notes": ["With 2% less and more volume (steps of 0.02 in ln V), and the shape and atoms relaxed, the pressure changes by +0.37 and −0.30 GPa, which is a bulk modulus of 16.6 GPa. Each 1% of volume changes a by 0.27%, b by 0.70% and c by 0.11%, and the angles too.", "The r²SCAN+rVV10 gap changes by −37 meV when squeezed and by +35 meV when stretched, so dE/d ln V is 1.78 eV and dE/dP is −107.2 meV per GPa.", "The least direct gap changes by −34 meV when squeezed and by +24 meV when stretched. Those make no single slope. The squeezed side alone gives a dE/d ln V of 1.71 eV and the stretched side 1.22, and neither counts as a result.", "The remaining notes are on the crystal's structure and ground state.", "The crystal's relaxation moved far from the starting structure."]}, "run_times": {"this_property": ["r²SCAN+rVV10 relaxation in a fixed cell, 11 runs (54 atoms, 72 k-points): from 67 s (6 steps) to 3.8 min (11 steps) on 16 vCPUs (Intel Xeon), summing to 25 min.", "r²SCAN+rVV10 single point with band energies, 3 runs (54 atoms): from 23 s to 56 s (both of those: 18 k-points, bands at 61 k-points) on 16 vCPUs (Intel Xeon), summing to 1.9 min.", "Together these used 7.2 vCPU-hours."]}}